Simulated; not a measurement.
{"material": "amorphous Sc₀.₈Zn₀.₂O₁.₄ on GaN", "family": "amorphous insulators on GaN and silicon carbide", "design": {"channel": "GaN", "host": "Sc", "guest": "Zn", "share": 0.2, "nitrogen": 0}, "what": "one periodic stack of amorphous Sc₀.₈Zn₀.₂O₁.₄ and GaN(0001), with two interfaces", "formula": "Ga120Sc40Zn10H18N120O79", "method": "Quenched from the melt with the learned potential PET-MAD, and partly relaxed in r²SCAN with the channel's inner planes held. The barriers use this stack's line-up, HSE06 edges for the channel, and dielectric-dependent PBE0 edges for the vibrating glass. The channel is two mirrored halves, whose backs are capped with hydrogen and face each other across a gap.", "check_against_measurements": {"summary": "Barriers for holes were compared with 18 photoemission values from three groups, mostly of simple oxides on GaN. A change of insulator within one group's values was 0.63 eV off, against 1.03 eV for predicting no change, but among the metal oxides alone it was hardly better than predicting no change. Barriers for electrons failed the same check (1.6 eV off, no better than no change), and oxynitrides, the interface's own dipole and the other properties are unchecked.", "properties": {"barrier for holes": {"bar": "missed, with an error in a change of 0.63 eV, where 0.5 was allowed and predicting no change gives 1.03", "least_change_taken_as_resolved": "0.65 eV"}}, "failed": {"barrier for electrons": "an error in a change of 1.63 eV, against a bar of 0.50 and 1.60 for predicting no change"}}, "known_limit": "Against 12 measured cases on GaN and SiC, ten of this method's conduction edges were within about 0.8 eV, as often high as low. MgO's was about 3 eV too low, and that of an oxide of Al and Ti 1.5 eV too high. So a change in the barrier for electrons between insulators was no better than predicting none.", "caveats": ["By our own rule, a cell is partly crystallised if its cations' strongest Bragg peak is over half a perfect crystal's. Glassy ones have 0.15 to 0.4 of it, and some lie between.", "The hybrid's gaps of these glasses can miss those of real films by about 2 eV either way. Silica's is 9.9 eV against a measured 8.9 (Afanas'ev and Stesmans, 2000), and MgO's barriers on GaN are 2.3 eV for holes and 0.1 for electrons, against a measured 1.2 and 2.8 (Supardan and colleagues, 2019)."], "quench_ps": 14.1, "partly_crystallised": false, "strongest_bragg_peak_of_the_cations": 0.469, "barriers_ev": {"electrons": 1.662, "holes": 0.639}, "r2scan_gap_at_one_k_point_ev": 2.416, "largest_force_left_ev_angstrom": 0.037, "structure_from_learned_potential": {"lattice_angstrom": [[9.567, 5.524, 0.0], [-9.567, 5.524, 0.0], [0.0, 0.0, 46.289]], "sites_fractional": [["Ga", 0.0028, 0.5043, 0.6063], ["Ga", 0.163, 0.8378, 0.6043], ["Ga", 0.9983, 0.0032, 0.6074], ["Ga", 0.1641, 0.3313, 0.6071], ["Ga", 0.3316, 0.6668, 0.5975], ["Ga", 0.3327, 0.1705, 0.6063], ["Ga", 0.5002, 0.4983, 0.6059], ["Ga", 0.6619, 0.8329, 0.6067], ["Ga", 0.4965, 0.9994, 0.605], ["Ga", 0.6662, 0.3351, 0.6082], ["Ga", 0.8323, 0.6693, 0.6059], ["Ga", 0.8286, 0.166, 0.6059], ["N", 0.1663, 0.6709, 0.5912], ["N", 0.3318, 0.003, 0.5919], ["N", 0.1653, 0.1676, 0.5922], ["N", 0.3312, 0.4985, 0.5927], ["N", 0.4982, 0.8343, 0.5909], ["N", 0.5003, 0.3333, 0.592], ["N", 0.664, 0.6677, 0.5921], ["N", 0.8293, 0.9991, 0.5931], ["N", 0.6632, 0.1672, 0.5923], ["N", 0.8343, 0.5018, 0.5934], ["N", 0.9965, 0.8364, 0.5915], ["N", 0.9987, 0.3344, 0.5927], ["Ga", 0.1645, 0.667, 0.5487], ["Ga", 0.3334, 0.001, 0.5499], ["Ga", 0.1664, 0.1661, 0.5503], ["Ga", 0.3331, 0.4972, 0.5493], ["Ga", 0.5022, 0.8355, 0.5487], ["Ga", 0.5004, 0.3327, 0.5502], ["Ga", 0.6666, 0.6669, 0.5502], ["Ga", 0.8334, 1.0, 0.5505], ["Ga", 0.6667, 0.1676, 0.5503], ["Ga", 0.8328, 0.4998, 0.5507], ["Ga", 0.9988, 0.834, 0.5499], ["Ga", 0.9999, 0.3332, 0.5504], ["N", 0.0, 0.5, 0.5362], ["N", 0.1667, 0.8333, 0.5362], ["N", 0.0, 0.0, 0.5362], ["N", 0.1667, 0.3333, 0.5362], ["N", 0.3333, 0.6667, 0.5362], ["N", 0.3333, 0.1667, 0.5362], ["N", 0.5, 0.5, 0.5362], ["N", 0.6667, 0.8333, 0.5362], ["N", 0.5, 0.0, 0.5362], ["N", 0.6667, 0.3333, 0.5362], ["N", 0.8333, 0.6667, 0.5362], ["N", 0.8333, 0.1667, 0.5362], ["Ga", 0.0, 0.5, 0.4939], ["Ga", 0.1667, 0.8333, 0.4939], ["Ga", 0.0, 0.0, 0.4939], ["Ga", 0.1667, 0.3333, 0.4939], ["Ga", 0.3333, 0.6667, 0.4939], ["Ga", 0.3333, 0.1667, 0.4939], ["Ga", 0.5, 0.5, 0.4939], ["Ga", 0.6667, 0.8333, 0.4939], ["Ga", 0.5, 0.0, 0.4939], ["Ga", 0.6667, 0.3333, 0.4939], ["Ga", 0.8333, 0.6667, 0.4939], ["Ga", 0.8333, 0.1667, 0.4939], ["N", 0.1667, 0.6667, 0.4801], ["N", 0.3333, 1.0, 0.4801], ["N", 0.1667, 0.1667, 0.4801], ["N", 0.3333, 0.5, 0.4801], ["N", 0.5, 0.8333, 0.4801], ["N", 0.5, 0.3333, 0.4801], ["N", 0.6667, 0.6667, 0.4801], ["N", 0.8333, 1.0, 0.4801], ["N", 0.6667, 0.1667, 0.4801], ["N", 0.8333, 0.5, 0.4801], ["N", 0.0, 0.8333, 0.4801], ["N", 1.0, 0.3333, 0.4801], ["Ga", 0.1667, 0.6667, 0.4378], ["Ga", 0.3333, 1.0, 0.4378], ["Ga", 0.1667, 0.1667, 0.4378], ["Ga", 0.3333, 0.5, 0.4378], ["Ga", 0.5, 0.8333, 0.4378], ["Ga", 0.5, 0.3333, 0.4378], ["Ga", 0.6667, 0.6667, 0.4378], ["Ga", 0.8333, 1.0, 0.4378], ["Ga", 0.6667, 0.1667, 0.4378], ["Ga", 0.8333, 0.5, 0.4378], ["Ga", 0.0, 0.8333, 0.4378], ["Ga", 1.0, 0.3333, 0.4378], ["N", 0.0, 0.5, 0.424], ["N", 0.1667, 0.8333, 0.424], ["N", 0.0, 0.0, 0.424], ["N", 0.1667, 0.3333, 0.424], ["N", 0.3333, 0.6667, 0.424], ["N", 0.3333, 0.1667, 0.424], ["N", 0.5, 0.5, 0.424], ["N", 0.6667, 0.8333, 0.424], ["N", 0.5, 0.0, 0.424], ["N", 0.6667, 0.3333, 0.424], ["N", 0.8333, 0.6667, 0.424], ["N", 0.8333, 0.1667, 0.424], ["Ga", 0.0, 0.5, 0.3817], ["Ga", 0.1667, 0.8333, 0.3817], ["Ga", 0.0, 0.0, 0.3817], ["Ga", 0.1667, 0.3333, 0.3817], ["Ga", 0.3333, 0.6667, 0.3817], ["Ga", 0.3333, 0.1667, 0.3817], ["Ga", 0.5, 0.5, 0.3817], ["Ga", 0.6667, 0.8333, 0.3817], ["Ga", 0.5, 0.0, 0.3817], ["Ga", 0.6667, 0.3333, 0.3817], ["Ga", 0.8333, 0.6667, 0.3817], ["Ga", 0.8333, 0.1667, 0.3817], ["N", 0.1667, 0.6667, 0.3679], ["N", 0.3333, 1.0, 0.3679], ["N", 0.1667, 0.1667, 0.3679], ["N", 0.3333, 0.5, 0.3679], ["N", 0.5, 0.8333, 0.3679], ["N", 0.5, 0.3333, 0.3679], ["N", 0.6667, 0.6667, 0.3679], ["N", 0.8333, 1.0, 0.3679], ["N", 0.6667, 0.1667, 0.3679], ["N", 0.8333, 0.5, 0.3679], ["N", 0.0, 0.8333, 0.3679], ["N", 1.0, 0.3333, 0.3679], ["H", 0.3333, 1.0, 0.3458], ["H", 0.1667, 0.1667, 0.3458], ["H", 0.3333, 0.5, 0.3458], ["H", 0.5, 0.8333, 0.3458], ["H", 0.6667, 0.6667, 0.3458], ["H", 0.6667, 0.1667, 0.3458], ["H", 0.8333, 0.5, 0.3458], ["H", 0.0, 0.8333, 0.3458], ["H", 1.0, 0.3333, 0.3458], ["Ga", 0.0032, 0.4987, 0.9998], ["Ga", 0.1693, 0.8318, 0.0003], ["Ga", 0.0016, 0.9996, 0.0014], ["Ga", 0.1671, 0.3329, 0.0002], ["Ga", 0.3352, 0.6671, 0.9989], ["Ga", 0.3357, 0.1653, 0.0019], ["Ga", 0.5031, 0.5014, 0.9998], ["Ga", 0.6682, 0.8325, 0.9999], ["Ga", 0.4994, 0.9967, 0.0007], ["Ga", 0.6684, 0.3338, 0.0022], ["Ga", 0.8344, 0.6661, 0.0007], ["Ga", 0.837, 0.1663, 0.001], ["N", 0.168, 0.6651, 0.0137], ["N", 0.3343, 0.9978, 0.0145], ["N", 0.1686, 0.1667, 0.0145], ["N", 0.3352, 0.5004, 0.013], ["N", 0.502, 0.832, 0.0139], ["N", 0.5015, 0.3341, 0.0146], ["N", 0.6688, 0.6677, 0.0141], ["N", 0.8338, 0.9985, 0.0142], ["N", 0.6676, 0.1648, 0.0139], ["N", 0.837, 0.5003, 0.014], ["N", 0.0025, 0.8324, 0.0141], ["N", 0.001, 0.3332, 0.0144], ["Ga", 0.1671, 0.6664, 0.0559], ["Ga", 0.3334, 0.9994, 0.0565], ["Ga", 0.1668, 0.1669, 0.0564], ["Ga", 0.3337, 0.5004, 0.0556], ["Ga", 0.5002, 0.8328, 0.056], ["Ga", 0.5002, 0.3339, 0.0565], ["Ga", 0.6669, 0.6669, 0.0561], ["Ga", 0.8331, 0.9995, 0.0563], ["Ga", 0.6667, 0.1661, 0.0562], ["Ga", 0.8345, 0.5005, 0.0563], ["Ga", 0.0006, 0.8332, 0.0562], ["Ga", 0.0003, 0.3336, 0.0563], ["N", 0.0, 0.5, 0.0699], ["N", 0.1667, 0.8333, 0.0699], ["N", 0.0, 0.0, 0.0699], ["N", 0.1667, 0.3333, 0.0699], ["N", 0.3333, 0.6667, 0.0699], ["N", 0.3333, 0.1667, 0.0699], ["N", 0.5, 0.5, 0.0699], ["N", 0.6667, 0.8333, 0.0699], ["N", 0.5, 0.0, 0.0699], ["N", 0.6667, 0.3333, 0.0699], ["N", 0.8333, 0.6667, 0.0699], ["N", 0.8333, 0.1667, 0.0699], ["Ga", 0.0, 0.5, 0.1122], ["Ga", 0.1667, 0.8333, 0.1122], ["Ga", 0.0, 0.0, 0.1122], ["Ga", 0.1667, 0.3333, 0.1122], ["Ga", 0.3333, 0.6667, 0.1122], ["Ga", 0.3333, 0.1667, 0.1122], ["Ga", 0.5, 0.5, 0.1122], ["Ga", 0.6667, 0.8333, 0.1122], ["Ga", 0.5, 0.0, 0.1122], ["Ga", 0.6667, 0.3333, 0.1122], ["Ga", 0.8333, 0.6667, 0.1122], ["Ga", 0.8333, 0.1667, 0.1122], ["N", 0.1667, 0.6667, 0.126], ["N", 0.3333, 1.0, 0.126], ["N", 0.1667, 0.1667, 0.126], ["N", 0.3333, 0.5, 0.126], ["N", 0.5, 0.8333, 0.126], ["N", 0.5, 0.3333, 0.126], ["N", 0.6667, 0.6667, 0.126], ["N", 0.8333, 1.0, 0.126], ["N", 0.6667, 0.1667, 0.126], ["N", 0.8333, 0.5, 0.126], ["N", 0.0, 0.8333, 0.126], ["N", 1.0, 0.3333, 0.126], ["Ga", 0.1667, 0.6667, 0.1683], ["Ga", 0.3333, 1.0, 0.1683], ["Ga", 0.1667, 0.1667, 0.1683], ["Ga", 0.3333, 0.5, 0.1683], ["Ga", 0.5, 0.8333, 0.1683], ["Ga", 0.5, 0.3333, 0.1683], ["Ga", 0.6667, 0.6667, 0.1683], ["Ga", 0.8333, 1.0, 0.1683], ["Ga", 0.6667, 0.1667, 0.1683], ["Ga", 0.8333, 0.5, 0.1683], ["Ga", 0.0, 0.8333, 0.1683], ["Ga", 1.0, 0.3333, 0.1683], ["N", 0.0, 0.5, 0.1822], ["N", 0.1667, 0.8333, 0.1822], ["N", 0.0, 0.0, 0.1822], ["N", 0.1667, 0.3333, 0.1822], ["N", 0.3333, 0.6667, 0.1822], ["N", 0.3333, 0.1667, 0.1822], ["N", 0.5, 0.5, 0.1822], ["N", 0.6667, 0.8333, 0.1822], ["N", 0.5, 0.0, 0.1822], ["N", 0.6667, 0.3333, 0.1822], ["N", 0.8333, 0.6667, 0.1822], ["N", 0.8333, 0.1667, 0.1822], ["Ga", 0.0, 0.5, 0.2244], ["Ga", 0.1667, 0.8333, 0.2244], ["Ga", 0.0, 0.0, 0.2244], ["Ga", 0.1667, 0.3333, 0.2244], ["Ga", 0.3333, 0.6667, 0.2244], ["Ga", 0.3333, 0.1667, 0.2244], ["Ga", 0.5, 0.5, 0.2244], ["Ga", 0.6667, 0.8333, 0.2244], ["Ga", 0.5, 0.0, 0.2244], ["Ga", 0.6667, 0.3333, 0.2244], ["Ga", 0.8333, 0.6667, 0.2244], ["Ga", 0.8333, 0.1667, 0.2244], ["N", 0.1667, 0.6667, 0.2383], ["N", 0.3333, 1.0, 0.2383], ["N", 0.1667, 0.1667, 0.2383], ["N", 0.3333, 0.5, 0.2383], ["N", 0.5, 0.8333, 0.2383], ["N", 0.5, 0.3333, 0.2383], ["N", 0.6667, 0.6667, 0.2383], ["N", 0.8333, 1.0, 0.2383], ["N", 0.6667, 0.1667, 0.2383], ["N", 0.8333, 0.5, 0.2383], ["N", 0.0, 0.8333, 0.2383], ["N", 1.0, 0.3333, 0.2383], ["H", 0.3333, 1.0, 0.2603], ["H", 0.1667, 0.1667, 0.2603], ["H", 0.3333, 0.5, 0.2603], ["H", 0.5, 0.8333, 0.2603], ["H", 0.6667, 0.6667, 0.2603], ["H", 0.6667, 0.1667, 0.2603], ["H", 0.8333, 0.5, 0.2603], ["H", 0.0, 0.8333, 0.2603], ["H", 1.0, 0.3333, 0.2603], ["O", 0.8336, 0.5108, 0.7413], ["Zn", 0.9369, 0.1746, 0.8351], ["O", 0.333, 0.1727, 0.6466], ["Sc", 0.0123, 0.0401, 0.7766], ["O", 0.4127, 0.4139, 0.8644], ["O", 0.1245, 0.7313, 0.7572], ["O", 0.8498, 0.0707, 0.7951], ["O", 0.1696, 0.9961, 0.6906], ["Sc", 0.0059, 0.8325, 0.9385], ["O", 0.2195, 0.7919, 0.83], ["O", 0.5156, 0.6778, 0.9113], ["O", 0.7463, 0.6023, 0.8451], ["Sc", 0.1362, 0.5632, 0.8371], ["O", 0.9995, 0.6633, 0.9152], ["Sc", 0.3631, 0.8491, 0.8644], ["Zn", 0.1391, 0.6832, 0.6684], ["O", 0.3347, 0.3247, 0.6964], ["Zn", 0.6466, 0.15, 0.6635], ["O", 0.0139, 0.3496, 0.7612], ["O", 0.8364, 0.1609, 0.9607], ["O", 0.8388, 0.4248, 0.7932], ["O", 0.3063, 0.645, 0.8613], ["O", 0.1534, 0.8414, 0.6437], ["O", 0.1023, 0.3541, 0.8279], ["O", 0.0066, 0.1519, 0.913], ["Sc", 0.8889, 0.6469, 0.8779], ["O", 0.6123, 0.1036, 0.7962], ["Sc", 0.8388, 0.4929, 0.9367], ["O", 0.1464, 0.3131, 0.961], ["O", 0.6355, 0.5995, 0.7598], ["O", 0.3506, 0.0333, 0.859], ["Sc", 0.3134, 0.1317, 0.7638], ["O", 0.6745, 0.3348, 0.9618], ["O", 0.3394, 0.837, 0.9105], ["O", 0.744, 0.1824, 0.7429], ["O", 0.1697, 0.5825, 0.7941], ["O", 0.1179, 0.9931, 0.7482], ["Sc", 0.2845, 0.8119, 0.7854], ["Sc", 0.6882, 0.1596, 0.8764], ["O", 0.955, 0.5422, 0.8547], ["Sc", 0.0173, 0.015, 0.8823], ["O", 0.3436, 0.2974, 0.9142], ["O", 0.6938, 0.5109, 0.9129], ["Sc", 0.6509, 0.6613, 0.6655], ["Zn", 0.5477, 0.4981, 0.8328], ["Zn", 0.3533, 0.538, 0.8892], ["O", 0.4828, 0.9776, 0.6446], ["Sc", 0.5013, 0.8248, 0.9333], ["O", 0.5088, 0.4892, 0.6451], ["Sc", 0.9906, 0.3272, 0.6639], ["Zn", 0.3852, 0.4941, 0.7151], ["O", 0.5049, 0.1675, 0.915], ["Sc", 0.9846, 0.8462, 0.6695], ["O", 0.5187, 0.6758, 0.698], ["Sc", 0.8345, 0.8184, 0.832], ["O", 0.3384, 0.69, 0.9596], ["O", 0.4987, 0.1554, 0.6909], ["Sc", 0.5002, 0.1409, 0.8237], ["Sc", 0.2024, 0.4088, 0.7826], ["O", 0.012, 0.7074, 0.6964], ["O", 0.5972, 0.2681, 0.8607], ["Sc", 0.5484, 0.1102, 0.7296], ["O", 0.3577, 0.9747, 0.7459], ["Sc", 0.6625, 0.432, 0.768], ["Zn", 0.6921, 0.6803, 0.7232], ["Sc", 0.5095, 0.341, 0.9378], ["O", 0.5587, 0.9809, 0.8498], ["Sc", 0.6691, 0.164, 0.9403], ["O", 0.999, 0.8396, 0.8621], ["O", 0.8536, 0.8423, 0.9133], ["Sc", 0.1778, 0.6548, 0.9326], ["Sc", 0.5028, 0.3375, 0.673], ["O", 0.1638, 0.002, 0.9152], ["Sc", 0.1673, 0.8662, 0.7253], ["O", 0.8206, 0.1752, 0.6457], ["O", 0.0052, 0.0126, 0.6472], ["O", 0.1742, 0.8347, 0.9599], ["O", 0.6725, 0.015, 0.9137], ["Zn", 0.9245, 0.2618, 0.7244], ["Sc", 0.1673, 0.1777, 0.6745], ["O", 0.6587, 0.3255, 0.6478], ["O", 0.0088, 0.4946, 0.9591], ["Sc", 0.4987, 0.8339, 0.6779], ["O", 0.1859, 0.1366, 0.8563], ["Sc", 0.0021, 0.5311, 0.7651], ["O", 0.932, 0.3986, 0.6973], ["O", 0.8406, 0.6655, 0.9607], ["O", 0.6582, 0.5153, 0.6949], ["O", 0.8148, 0.8246, 0.6958], ["O", 0.5296, 0.5057, 0.9605], ["Sc", 0.8094, 0.2238, 0.7827], ["Sc", 0.328, 0.9992, 0.6668], ["Sc", 0.7693, 0.413, 0.8343], ["O", 0.8703, 0.9971, 0.8542], ["O", 0.1546, 0.3186, 0.6467], ["O", 0.1702, 0.4931, 0.9117], ["O", 0.3419, 0.1649, 0.9619], ["Sc", 0.631, 0.9387, 0.8119], ["O", 0.6579, 0.7697, 0.812], ["Sc", 0.1719, 0.9533, 0.8337], ["O", 0.8087, 0.2458, 0.8429], ["Sc", 0.0152, 0.3332, 0.9317], ["Zn", 0.8165, 0.0009, 0.6895], ["O", 0.0013, 0.9107, 0.8065], ["Sc", 0.6648, 0.6626, 0.9323], ["Sc", 0.1792, 0.1751, 0.939], ["O", 0.4973, 0.9964, 0.9603], ["O", 0.3916, 0.487, 0.8081], ["O", 0.6186, 0.8086, 0.6456], ["O", 0.9914, 0.1765, 0.6958], ["Sc", 0.4999, 0.644, 0.7815], ["O", 0.3176, 0.0369, 0.8005], ["O", 0.6436, 0.0058, 0.6958], ["Sc", 0.8332, 0.9983, 0.9354], ["O", 0.3089, 0.8181, 0.6891], ["O", 0.5143, 0.2592, 0.7496], ["Sc", 0.3909, 0.2219, 0.8785], ["O", 0.9993, 0.996, 0.9614], ["Zn", 0.2542, 0.3279, 0.8385], ["Sc", 0.8446, 0.5173, 0.6996], ["O", 0.58, 0.3554, 0.8095], ["O", 0.8307, 0.6898, 0.6453], ["O", 0.0484, 0.5188, 0.6451], ["O", 0.6694, 0.8326, 0.9591], ["O", 0.3395, 0.5248, 0.7523], ["O", 0.4655, 0.8119, 0.7868], ["O", 0.1905, 0.2138, 0.7825], ["Sc", 0.3357, 0.9988, 0.9343], ["O", 0.8231, 0.3149, 0.9138]]}, "structure_after_r2scan": {"lattice_angstrom": [[9.567, 5.524, 0.0], [-9.567, 5.524, 0.0], [0.0, 0.0, 46.289]], "sites_fractional": [["Ga", 0.0036, 0.504, 0.6066], ["Ga", 0.1635, 0.8376, 0.6047], ["Ga", 0.9986, 0.0028, 0.6075], ["Ga", 0.1644, 0.3309, 0.6072], ["Ga", 0.3324, 0.667, 0.5983], ["Ga", 0.3328, 0.1698, 0.6067], ["Ga", 0.5007, 0.4977, 0.6059], ["Ga", 0.6616, 0.8319, 0.6065], ["Ga", 0.4968, 0.9993, 0.6052], ["Ga", 0.666, 0.3337, 0.6082], ["Ga", 0.8327, 0.6688, 0.606], ["Ga", 0.8289, 0.1658, 0.6058], ["N", 0.1668, 0.6708, 0.5914], ["N", 0.332, 0.0027, 0.592], ["N", 0.1658, 0.1674, 0.5923], ["N", 0.3317, 0.4985, 0.5927], ["N", 0.4985, 0.8343, 0.5908], ["N", 0.5002, 0.3324, 0.592], ["N", 0.6646, 0.6671, 0.592], ["N", 0.8296, 0.9987, 0.593], ["N", 0.6635, 0.1667, 0.5922], ["N", 0.8346, 0.5011, 0.5935], ["N", 0.9971, 0.8362, 0.5917], ["N", 0.9993, 0.3344, 0.5926], ["Ga", 0.1647, 0.6671, 0.549], ["Ga", 0.3334, 0.0012, 0.5501], ["Ga", 0.1665, 0.1662, 0.5505], ["Ga", 0.3331, 0.4974, 0.5496], ["Ga", 0.502, 0.8355, 0.5489], ["Ga", 0.5004, 0.3325, 0.5504], ["Ga", 0.6668, 0.6669, 0.5503], ["Ga", 0.8334, 0.9999, 0.5507], ["Ga", 0.6666, 0.1675, 0.5504], ["Ga", 0.8328, 0.4997, 0.5509], ["Ga", 0.9989, 0.8341, 0.5501], ["Ga", 0.9999, 0.3333, 0.5506], ["N", 0.0, 0.5, 0.5362], ["N", 0.1667, 0.8333, 0.5362], ["N", 0.0, 0.0, 0.5362], ["N", 0.1667, 0.3333, 0.5362], ["N", 0.3333, 0.6667, 0.5362], ["N", 0.3333, 0.1667, 0.5362], ["N", 0.5, 0.5, 0.5362], ["N", 0.6667, 0.8333, 0.5362], ["N", 0.5, 0.0, 0.5362], ["N", 0.6667, 0.3333, 0.5362], ["N", 0.8333, 0.6667, 0.5362], ["N", 0.8333, 0.1667, 0.5362], ["Ga", 0.0, 0.5, 0.4939], ["Ga", 0.1667, 0.8333, 0.4939], ["Ga", 0.0, 0.0, 0.4939], ["Ga", 0.1667, 0.3333, 0.4939], ["Ga", 0.3333, 0.6667, 0.4939], ["Ga", 0.3333, 0.1667, 0.4939], ["Ga", 0.5, 0.5, 0.4939], ["Ga", 0.6667, 0.8333, 0.4939], ["Ga", 0.5, 0.0, 0.4939], ["Ga", 0.6667, 0.3333, 0.4939], ["Ga", 0.8333, 0.6667, 0.4939], ["Ga", 0.8333, 0.1667, 0.4939], ["N", 0.1667, 0.6667, 0.4801], ["N", 0.3333, 1.0, 0.4801], ["N", 0.1667, 0.1667, 0.4801], ["N", 0.3333, 0.5, 0.4801], ["N", 0.5, 0.8333, 0.4801], ["N", 0.5, 0.3333, 0.4801], ["N", 0.6667, 0.6667, 0.4801], ["N", 0.8333, 1.0, 0.4801], ["N", 0.6667, 0.1667, 0.4801], ["N", 0.8333, 0.5, 0.4801], ["N", 0.0, 0.8333, 0.4801], ["N", 1.0, 0.3333, 0.4801], ["Ga", 0.1667, 0.6667, 0.4378], ["Ga", 0.3333, 1.0, 0.4378], ["Ga", 0.1667, 0.1667, 0.4378], ["Ga", 0.3333, 0.5, 0.4378], ["Ga", 0.5, 0.8333, 0.4378], ["Ga", 0.5, 0.3333, 0.4378], ["Ga", 0.6667, 0.6667, 0.4378], ["Ga", 0.8333, 1.0, 0.4378], ["Ga", 0.6667, 0.1667, 0.4378], ["Ga", 0.8333, 0.5, 0.4378], ["Ga", 0.0, 0.8333, 0.4378], ["Ga", 1.0, 0.3333, 0.4378], ["N", 0.0, 0.5, 0.424], ["N", 0.1667, 0.8333, 0.424], ["N", 0.0, 0.0, 0.424], ["N", 0.1667, 0.3333, 0.424], ["N", 0.3333, 0.6667, 0.424], ["N", 0.3333, 0.1667, 0.424], ["N", 0.5, 0.5, 0.424], ["N", 0.6667, 0.8333, 0.424], ["N", 0.5, 0.0, 0.424], ["N", 0.6667, 0.3333, 0.424], ["N", 0.8333, 0.6667, 0.424], ["N", 0.8333, 0.1667, 0.424], ["Ga", 0.0, 0.5, 0.3817], ["Ga", 0.1667, 0.8333, 0.3817], ["Ga", 0.0, 0.0, 0.3817], ["Ga", 0.1667, 0.3333, 0.3817], ["Ga", 0.3333, 0.6667, 0.3817], ["Ga", 0.3333, 0.1667, 0.3817], ["Ga", 0.5, 0.5, 0.3817], ["Ga", 0.6667, 0.8333, 0.3817], ["Ga", 0.5, 0.0, 0.3817], ["Ga", 0.6667, 0.3333, 0.3817], ["Ga", 0.8333, 0.6667, 0.3817], ["Ga", 0.8333, 0.1667, 0.3817], ["N", 0.1667, 0.6667, 0.3679], ["N", 0.3333, 1.0, 0.3679], ["N", 0.1667, 0.1667, 0.3679], ["N", 0.3333, 0.5, 0.3679], ["N", 0.5, 0.8333, 0.3679], ["N", 0.5, 0.3333, 0.3679], ["N", 0.6667, 0.6667, 0.3679], ["N", 0.8333, 1.0, 0.3679], ["N", 0.6667, 0.1667, 0.3679], ["N", 0.8333, 0.5, 0.3679], ["N", 0.0, 0.8333, 0.3679], ["N", 1.0, 0.3333, 0.3679], ["H", 0.3333, 1.0, 0.3458], ["H", 0.1667, 0.1667, 0.3458], ["H", 0.3333, 0.5, 0.3458], ["H", 0.5, 0.8333, 0.3458], ["H", 0.6667, 0.6667, 0.3458], ["H", 0.6667, 0.1667, 0.3458], ["H", 0.8333, 0.5, 0.3458], ["H", 0.0, 0.8333, 0.3458], ["H", 1.0, 0.3333, 0.3458], ["Ga", 0.003, 0.4988, 0.9997], ["Ga", 0.1689, 0.832, 0.0001], ["Ga", 0.0012, 0.9997, 0.0013], ["Ga", 0.1666, 0.333, 0.9999], ["Ga", 0.3347, 0.6673, 0.9988], ["Ga", 0.3354, 0.1656, 0.0017], ["Ga", 0.5029, 0.5014, 0.9997], ["Ga", 0.6674, 0.8323, 0.9999], ["Ga", 0.4987, 0.9966, 0.0007], ["Ga", 0.6681, 0.334, 0.0021], ["Ga", 0.834, 0.6662, 0.0006], ["Ga", 0.8367, 0.1664, 0.001], ["N", 0.1678, 0.6654, 0.0137], ["N", 0.334, 0.998, 0.0145], ["N", 0.1684, 0.1668, 0.0143], ["N", 0.3349, 0.5005, 0.0129], ["N", 0.5016, 0.832, 0.0139], ["N", 0.5013, 0.3341, 0.0145], ["N", 0.6686, 0.6677, 0.0141], ["N", 0.8335, 0.9984, 0.0142], ["N", 0.6673, 0.1649, 0.0139], ["N", 0.8368, 0.5004, 0.014], ["N", 0.0023, 0.8326, 0.014], ["N", 0.0009, 0.3335, 0.0144], ["Ga", 0.1669, 0.6665, 0.0558], ["Ga", 0.3333, 0.9995, 0.0563], ["Ga", 0.1668, 0.167, 0.0562], ["Ga", 0.3336, 0.5004, 0.0554], ["Ga", 0.5001, 0.8328, 0.0559], ["Ga", 0.5, 0.3339, 0.0564], ["Ga", 0.6669, 0.667, 0.056], ["Ga", 0.833, 0.9995, 0.0562], ["Ga", 0.6666, 0.1661, 0.0561], ["Ga", 0.8345, 0.5005, 0.0561], ["Ga", 0.0005, 0.8332, 0.056], ["Ga", 0.0003, 0.3337, 0.0562], ["N", 0.0, 0.5, 0.0699], ["N", 0.1667, 0.8333, 0.0699], ["N", 0.0, 0.0, 0.0699], ["N", 0.1667, 0.3333, 0.0699], ["N", 0.3333, 0.6667, 0.0699], ["N", 0.3333, 0.1667, 0.0699], ["N", 0.5, 0.5, 0.0699], ["N", 0.6667, 0.8333, 0.0699], ["N", 0.5, 0.0, 0.0699], ["N", 0.6667, 0.3333, 0.0699], ["N", 0.8333, 0.6667, 0.0699], ["N", 0.8333, 0.1667, 0.0699], ["Ga", 0.0, 0.5, 0.1122], ["Ga", 0.1667, 0.8333, 0.1122], ["Ga", 0.0, 0.0, 0.1122], ["Ga", 0.1667, 0.3333, 0.1122], ["Ga", 0.3333, 0.6667, 0.1122], ["Ga", 0.3333, 0.1667, 0.1122], ["Ga", 0.5, 0.5, 0.1122], ["Ga", 0.6667, 0.8333, 0.1122], ["Ga", 0.5, 0.0, 0.1122], ["Ga", 0.6667, 0.3333, 0.1122], ["Ga", 0.8333, 0.6667, 0.1122], ["Ga", 0.8333, 0.1667, 0.1122], ["N", 0.1667, 0.6667, 0.126], ["N", 0.3333, 1.0, 0.126], ["N", 0.1667, 0.1667, 0.126], ["N", 0.3333, 0.5, 0.126], ["N", 0.5, 0.8333, 0.126], ["N", 0.5, 0.3333, 0.126], ["N", 0.6667, 0.6667, 0.126], ["N", 0.8333, 1.0, 0.126], ["N", 0.6667, 0.1667, 0.126], ["N", 0.8333, 0.5, 0.126], ["N", 0.0, 0.8333, 0.126], ["N", 1.0, 0.3333, 0.126], ["Ga", 0.1667, 0.6667, 0.1683], ["Ga", 0.3333, 1.0, 0.1683], ["Ga", 0.1667, 0.1667, 0.1683], ["Ga", 0.3333, 0.5, 0.1683], ["Ga", 0.5, 0.8333, 0.1683], ["Ga", 0.5, 0.3333, 0.1683], ["Ga", 0.6667, 0.6667, 0.1683], ["Ga", 0.8333, 1.0, 0.1683], ["Ga", 0.6667, 0.1667, 0.1683], ["Ga", 0.8333, 0.5, 0.1683], ["Ga", 0.0, 0.8333, 0.1683], ["Ga", 1.0, 0.3333, 0.1683], ["N", 0.0, 0.5, 0.1822], ["N", 0.1667, 0.8333, 0.1822], ["N", 0.0, 0.0, 0.1822], ["N", 0.1667, 0.3333, 0.1822], ["N", 0.3333, 0.6667, 0.1822], ["N", 0.3333, 0.1667, 0.1822], ["N", 0.5, 0.5, 0.1822], ["N", 0.6667, 0.8333, 0.1822], ["N", 0.5, 0.0, 0.1822], ["N", 0.6667, 0.3333, 0.1822], ["N", 0.8333, 0.6667, 0.1822], ["N", 0.8333, 0.1667, 0.1822], ["Ga", 0.0, 0.5, 0.2244], ["Ga", 0.1667, 0.8333, 0.2244], ["Ga", 0.0, 0.0, 0.2244], ["Ga", 0.1667, 0.3333, 0.2244], ["Ga", 0.3333, 0.6667, 0.2244], ["Ga", 0.3333, 0.1667, 0.2244], ["Ga", 0.5, 0.5, 0.2244], ["Ga", 0.6667, 0.8333, 0.2244], ["Ga", 0.5, 0.0, 0.2244], ["Ga", 0.6667, 0.3333, 0.2244], ["Ga", 0.8333, 0.6667, 0.2244], ["Ga", 0.8333, 0.1667, 0.2244], ["N", 0.1667, 0.6667, 0.2383], ["N", 0.3333, 1.0, 0.2383], ["N", 0.1667, 0.1667, 0.2383], ["N", 0.3333, 0.5, 0.2383], ["N", 0.5, 0.8333, 0.2383], ["N", 0.5, 0.3333, 0.2383], ["N", 0.6667, 0.6667, 0.2383], ["N", 0.8333, 1.0, 0.2383], ["N", 0.6667, 0.1667, 0.2383], ["N", 0.8333, 0.5, 0.2383], ["N", 0.0, 0.8333, 0.2383], ["N", 1.0, 0.3333, 0.2383], ["H", 0.3333, 1.0, 0.2603], ["H", 0.1667, 0.1667, 0.2603], ["H", 0.3333, 0.5, 0.2603], ["H", 0.5, 0.8333, 0.2603], ["H", 0.6667, 0.6667, 0.2603], ["H", 0.6667, 0.1667, 0.2603], ["H", 0.8333, 0.5, 0.2603], ["H", 0.0, 0.8333, 0.2603], ["H", 1.0, 0.3333, 0.2603], ["O", 0.8306, 0.5097, 0.7419], ["Zn", 0.932, 0.1776, 0.8363], ["O", 0.332, 0.1701, 0.6468], ["Sc", 0.0118, 0.0473, 0.7792], ["O", 0.4021, 0.4076, 0.8634], ["O", 0.1156, 0.7374, 0.7594], ["O", 0.8488, 0.0756, 0.7959], ["O", 0.1679, 0.9958, 0.6909], ["Sc", 0.0047, 0.8322, 0.9384], ["O", 0.2132, 0.7888, 0.8309], ["O", 0.514, 0.6762, 0.9111], ["O", 0.7396, 0.6002, 0.8452], ["Sc", 0.1322, 0.5623, 0.8379], ["O", 0.9976, 0.6631, 0.9153], ["Sc", 0.3587, 0.8481, 0.8648], ["Zn", 0.1409, 0.6834, 0.6691], ["O", 0.3355, 0.3252, 0.6962], ["Zn", 0.6486, 0.1493, 0.6643], ["O", 0.0109, 0.3529, 0.7613], ["O", 0.8345, 0.1599, 0.9609], ["O", 0.8336, 0.4249, 0.7939], ["O", 0.3046, 0.6453, 0.8615], ["O", 0.1533, 0.8408, 0.644], ["O", 0.0978, 0.356, 0.8283], ["O", 0.0041, 0.151, 0.9133], ["Sc", 0.8825, 0.6452, 0.8783], ["O", 0.6109, 0.1069, 0.7961], ["Sc", 0.8379, 0.4921, 0.9367], ["O", 0.1444, 0.3123, 0.961], ["O", 0.6334, 0.6011, 0.7597], ["O", 0.3444, 0.0303, 0.8598], ["Sc", 0.3119, 0.1352, 0.7655], ["O", 0.6736, 0.3345, 0.9619], ["O", 0.3373, 0.8361, 0.9107], ["O", 0.7405, 0.1795, 0.7429], ["O", 0.1678, 0.5847, 0.7945], ["O", 0.1157, 0.0052, 0.7493], ["Sc", 0.2799, 0.8131, 0.7867], ["Sc", 0.6796, 0.1588, 0.8775], ["O", 0.9492, 0.5412, 0.8552], ["Sc", 0.0122, 0.0143, 0.8823], ["O", 0.3428, 0.2976, 0.9142], ["O", 0.6929, 0.5109, 0.9129], ["Sc", 0.651, 0.6595, 0.6654], ["Zn", 0.5405, 0.495, 0.8327], ["Zn", 0.3517, 0.5354, 0.8884], ["O", 0.4828, 0.9778, 0.6446], ["Sc", 0.4988, 0.8229, 0.9331], ["O", 0.5104, 0.4871, 0.6448], ["Sc", 0.9908, 0.3271, 0.6643], ["Zn", 0.3831, 0.4931, 0.7154], ["O", 0.5051, 0.1662, 0.9151], ["Sc", 0.9859, 0.845, 0.6694], ["O", 0.5193, 0.6745, 0.698], ["Sc", 0.8297, 0.8173, 0.8324], ["O", 0.3365, 0.6895, 0.9597], ["O", 0.4981, 0.1542, 0.6914], ["Sc", 0.497, 0.1388, 0.8242], ["Sc", 0.2004, 0.4154, 0.783], ["O", 0.0137, 0.708, 0.6969], ["O", 0.5899, 0.2673, 0.8611], ["Sc", 0.5438, 0.1122, 0.7309], ["O", 0.35, 0.978, 0.7462], ["Sc", 0.66, 0.4338, 0.7687], ["Zn", 0.6851, 0.6788, 0.7229], ["Sc", 0.5091, 0.3407, 0.9376], ["O", 0.5532, 0.9833, 0.8497], ["Sc", 0.6668, 0.1626, 0.9408], ["O", 0.9925, 0.8376, 0.8626], ["O", 0.8511, 0.8416, 0.9137], ["Sc", 0.1756, 0.6538, 0.9323], ["Sc", 0.5025, 0.3358, 0.673], ["O", 0.1625, 0.0023, 0.9152], ["Sc", 0.1578, 0.8715, 0.7272], ["O", 0.8227, 0.1769, 0.6453], ["O", 0.0049, 0.0116, 0.6471], ["O", 0.1729, 0.8354, 0.9599], ["O", 0.6694, 0.0134, 0.9141], ["Zn", 0.9222, 0.2615, 0.7246], ["Sc", 0.1675, 0.1771, 0.6747], ["O", 0.6562, 0.3212, 0.6476], ["O", 0.0076, 0.4944, 0.9591], ["Sc", 0.5002, 0.8335, 0.6776], ["O", 0.1804, 0.1335, 0.8561], ["Sc", 0.9982, 0.5349, 0.7664], ["O", 0.9238, 0.3941, 0.697], ["O", 0.8397, 0.6653, 0.9607], ["O", 0.6576, 0.5145, 0.6947], ["O", 0.8147, 0.8233, 0.6953], ["O", 0.5296, 0.5047, 0.9606], ["Sc", 0.8073, 0.2263, 0.7825], ["Sc", 0.3287, 0.997, 0.6679], ["Sc", 0.7635, 0.4122, 0.8351], ["O", 0.8655, 0.9965, 0.8543], ["O", 0.1547, 0.318, 0.6466], ["O", 0.1665, 0.4924, 0.9115], ["O", 0.3411, 0.1655, 0.9618], ["Sc", 0.6295, 0.9423, 0.8122], ["O", 0.6586, 0.7753, 0.8111], ["Sc", 0.1662, 0.9494, 0.8345], ["O", 0.8022, 0.2454, 0.8442], ["Sc", 0.0125, 0.332, 0.9314], ["Zn", 0.8203, 0.0014, 0.6893], ["O", 0.9974, 0.9099, 0.8071], ["Sc", 0.6635, 0.6623, 0.9325], ["Sc", 0.1778, 0.1749, 0.9389], ["O", 0.4951, 0.9953, 0.9605], ["O", 0.3899, 0.4927, 0.8079], ["O", 0.6144, 0.8029, 0.645], ["O", 0.9932, 0.1785, 0.6957], ["Sc", 0.4989, 0.6493, 0.7814], ["O", 0.3136, 0.0321, 0.8013], ["O", 0.6481, 0.0062, 0.6946], ["Sc", 0.8308, 0.9976, 0.9356], ["O", 0.3124, 0.8172, 0.6888], ["O", 0.5111, 0.2605, 0.7502], ["Sc", 0.3839, 0.2192, 0.8783], ["O", 0.998, 0.9955, 0.9614], ["Zn", 0.2475, 0.3182, 0.8357], ["Sc", 0.8439, 0.5184, 0.7003], ["O", 0.5727, 0.3522, 0.8097], ["O", 0.8312, 0.689, 0.6452], ["O", 0.0506, 0.5196, 0.6453], ["O", 0.6672, 0.8313, 0.9592], ["O", 0.3362, 0.5285, 0.7521], ["O", 0.4625, 0.8155, 0.7873], ["O", 0.1924, 0.2184, 0.7866], ["Sc", 0.334, 0.9981, 0.9342], ["O", 0.82, 0.3137, 0.9143]]}, "definitions": "The barrier for holes is the channel's valence edge less the insulator's, and that for electrons is the insulator's conduction edge less the channel's. By our own rule, the glass's valence edge passes over one filled level for every 20 anions, which in oxides usually puts it 0.2 to 0.7 eV under the highest, and with nitrogen can put it further. Its conduction edge passes over up to as many empty levels that are spread over fewer than ten atoms.", "run_times": ["r²SCAN and HSE06 on the channel's crystal (4 atoms): 11 s on 16 vCPUs (Intel Xeon).", "melt, quench and vibrations of the glass with PET-MAD, 6 runs (108 atoms): 1,320 to 2,812 s each on 4 vCPUs (AMD EPYC, Intel Xeon).", "r²SCAN relaxation of the glass in the DFT code, 6 runs (108 atoms): 147 to 387 s each on 16 vCPUs (AMD EPYC, Intel Xeon).", "levels of the glass in the DFT code, once with HSE06 and twice with dielectric-dependent PBE0, 6 runs (108 atoms): 472 to 803 s each on 16 vCPUs (Intel Xeon).", "melt and quench of the insulator on the channel with PET-MAD, 10 runs (297 atoms): 1,403 to 1,915 s each on 16 vCPUs (AMD EPYC).", "r²SCAN relaxation of the stack in the DFT code, 10 runs (387 atoms): 379 to 889 s each on 16 vCPUs (Intel Xeon)."]}